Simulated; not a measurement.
{"formula": "PtGa2Al", "space_group": "Cmcm", "property": "orbital make-up of the electronic states", "method": {"name": "r²SCAN, with Löwdin's projections of the states", "program": "our DFT code", "known_error": "In our tests on 61 crystals, our DFT code and VASP agreed within 0.05 eV on a centre and 1 point on a share nine times in ten, but another choice of orbitals often changes a share by 10 to 60% of itself, and typically moves a centre by 0.1 eV, or by 0.3 for an early metal's d and 0.7 for a metal's p."}, "notes": ["Our DFT code projects the states on free atoms' orbitals, made orthogonal by Löwdin's method, and our own script averages over energy, so counts and shares are approximate.", "A shell's centre is the mean energy of the middle 80% of its filled states, over all its element's atoms, and its marks are the means around their 10% and 90% points. Its count includes its share of the bonds, so a formally empty shell has one too.", "Energies are from the Fermi level, and states are counted down to −12 eV, or −17 for Ga 4s, Ga 4p and Al 3p. A shell may have gaps between its marks, so its centre is a mean and needn't be a level. Weight in a distant band can pull a mark far out, and the centre too.", "Densities of states are of both spins, and are converged to about 5%, except beside narrow peaks and in dips. Those at the Fermi level are averaged over about 0.1 eV, so beside a steep edge they take in its tail.", "The rest of the states lies in shells that aren't named, such as most elements' outer s, or in no orbital, as between the atoms. Most metals' empty p shells aren't projected on, so their neighbours' counts and shares take in part of that weight.", "These states are calculated without spin–orbit coupling, which would split Pt 5d."], "structure": {"cell": {"a": 3.763, "b": 8.7, "c": 8.003}, "sites": [["Pt", "4c", 0, 0.2138, 0.25], ["Ga", "8f", 0, 0.362, 0.54], ["Al", "4c", 0, 0.9227, 0.25]], "relaxed_in": "r²SCAN", "starting_structure": "a calculated one from the Alexandria database"}, "values": {"filled_shells": {"Pt 5d": {"electrons_per_atom": 8.9, "centre_eV": -4.55, "lower_mark_eV": -6.3, "upper_mark_eV": -2.6}, "Ga 4s": {"electrons_per_atom": 1.1, "centre_eV": -6.86, "lower_mark_eV": -10.5, "upper_mark_eV": -2.0}, "Ga 4p": {"electrons_per_atom": 2.2, "centre_eV": -4.25, "lower_mark_eV": -8.9, "upper_mark_eV": -0.8}, "Al 3p": {"electrons_per_atom": 1.8, "centre_eV": -4.67, "lower_mark_eV": -9.6, "upper_mark_eV": -0.8}}, "states_at_the_fermi_level_per_eV_per_atom": 0.26, "mean_states_per_eV_per_atom_in_ranges_from_the_fermi_level": {"−1.5 to 0 eV": 0.32, "−0.3 to 0 eV": 0.32, "0 to 0.3 eV": 0.2, "0 to 1.5 eV": 0.23}, "shares_at_the_fermi_level_percent": {"Ga 4p": 44, "Al 3p": 17, "Pt 5d": 13, "Ga 4s": 8, "the rest": 17}, "states_at_the_fermi_level_per_eV_per_atom_of_its_element": {"Pt 5d": 0.14, "Ga 4s": 0.043, "Ga 4p": 0.23, "Al 3p": 0.18}}, "ground_state": {"method": "r²SCAN", "program": "our DFT code", "energy_above_hull_meV_per_atom": 90, "magnetic_order": "none"}, "notes_on_the_results": {"notes": ["Within 1.5 eV of the Fermi level the density of states, per eV and atom and averaged over about 0.1 eV, is highest (0.40) at +1.30 eV. Within 1.5 eV of the Fermi level it is lowest (0.16) at +0.95 eV."]}, "run_times": {"this_property": ["Our DFT code, r²SCAN single point with density of states (8 atoms, 500 k-points, 2,888-point k-mesh for the density of states): 23 s on 16 vCPUs (AMD EPYC)."]}}